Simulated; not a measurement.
{"formula": "LaSc4Ga5", "space_group": "P4/mmm", "property": "electric field gradients and quadrupole couplings", "method": {"name": "r²SCAN", "program": "dft", "known_error": "In our tests on 74 crystals, 83 quadrupole couplings of various elements lay typically 10% from the measured ones, and within 25% four times in five, though small ones can be far off."}, "notes": ["The gradients are for atoms at rest. Vzz is the tensor's principal value of largest size. A coupling is the size of eQVzz/h, for the isotope's tabulated quadrupole moment Q (Stone, IAEA, INDC(NDS)-0833, 2021). A site's number counts its element's sites in the structure's order."], "caution": "Some of these results are doubtful; see the notes after them.", "values": {"sites": {"La": {"Vzz_1e21_V_per_m2": -10.9, "asymmetry": 0.0, "isotope": "139La", "quadrupole_coupling_size_MHz": 54.3, "highest_NQR_line_MHz": 11.6}, "Sc1": {"Vzz_1e21_V_per_m2": 0.6, "asymmetry": 0.0, "isotope": "45Sc", "quadrupole_coupling_size_MHz": 3.18, "highest_NQR_line_MHz": 0.681}, "Sc2": {"Vzz_1e21_V_per_m2": -0.25, "asymmetry": 0.0, "isotope": "45Sc", "quadrupole_coupling_size_MHz": 1.35, "highest_NQR_line_MHz": 0.289}, "Ga1": {"Vzz_1e21_V_per_m2": 0.57, "asymmetry": 0.0, "Vzz_axis": "along c (towards a neighbouring Ga)", "isotope": "69Ga", "quadrupole_coupling_size_MHz": 2.36, "highest_NQR_line_MHz": 1.18}, "Ga2": {"Vzz_1e21_V_per_m2": -1.43, "asymmetry": 0.0, "Vzz_axis": "along c (towards a neighbouring Ga)", "isotope": "69Ga", "quadrupole_coupling_size_MHz": 5.92, "highest_NQR_line_MHz": 2.96}, "Ga3": {"Vzz_1e21_V_per_m2": 1.21, "asymmetry": 0.0, "Vzz_axis": "along c (towards a neighbouring Ga)", "isotope": "69Ga", "quadrupole_coupling_size_MHz": 5.02, "highest_NQR_line_MHz": 2.51}}}, "structure": {"cell": {"a": 3.439, "c": 17}, "sites": [["La", "1a", 0, 0, 0], ["Sc", "2g", 0, 0, 0.2164], ["Sc", "2g", 0, 0, 0.4054], ["Ga", "1d", 0.5, 0.5, 0.5], ["Ga", "2h", 0.5, 0.5, 0.1255], ["Ga", "2h", 0.5, 0.5, 0.3109]], "relaxed_in": "r²SCAN", "starting_structure": "a calculated one from the Alexandria database"}, "ground_state": {"method": "r²SCAN", "program": "dft", "energy_above_hull_meV_per_atom": 78, "magnetic_order": "none"}, "notes_on_the_results": {"notes": ["By Löwdin's projections, Ga1's p orbital along the axis of Vzz holds 0.81 electrons, and the two across it 0.84 each on average; Ga2's p orbital along the axis of Vzz holds 0.78 electrons, and the two across it 0.77 each on average; Ga3's p orbital along the axis of Vzz holds 0.79 electrons, and the two across it 0.85 each on average. These counts move charge from anions to cations, so they compare only between sites with like neighbours, and to about 0.03 electron. In our tests an imbalance of under 0.2 electron followed the gradient poorly.", "At La, Sc1 and Sc2, a coarser mesh of k-points may change the gradient by up to a quarter, or by 0.04 × 10²¹ V/m² where it is small."]}, "run_times": {"this_property": ["r²SCAN single point with electric field gradients, 2 runs (10 atoms): 5 s (1,014 k-points) and 9 s (1,944 k-points) on 16 vCPUs (AMD EPYC).", "r²SCAN single point (10 atoms, 392 k-points): 52 s on 4 vCPUs (Intel Xeon).", "Together these used 7.2 vCPU-minutes."]}}